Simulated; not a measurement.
{"formula": "LaPdAgGe2", "space_group": "I-4m2", "property": "orbital make-up of the electronic states", "method": {"name": "r²SCAN, with Löwdin's projections of the states", "program": "our DFT code", "known_error": "In our tests on 61 crystals, our DFT code and VASP agreed within 0.05 eV on a centre and 1 point on a share nine times in ten, but another choice of orbitals often changes a share by 10 to 60% of itself, and typically moves a centre by 0.1 eV, or by 0.3 for an early metal's d and 0.7 for a metal's p."}, "notes": ["Our DFT code projects the states on free atoms' orbitals, made orthogonal by Löwdin's method, and our own script averages over energy, so counts and shares are approximate.", "A shell's centre is the mean energy of the middle 80% of its filled states, over all its element's atoms, and its marks are the means around their 10% and 90% points. Its count includes its share of the bonds, so a formally empty shell has one too.", "Energies are from the Fermi level, and states are counted down to −12 eV, or −17 for La 5d, Ge 4s and Ge 4p. A shell may have gaps between its marks, so its centre is a mean and needn't be a level. Weight in a distant band can pull a mark far out, and the centre too.", "Densities of states are of both spins, and are converged to about 5%, except beside narrow peaks and in dips. Those at the Fermi level are averaged over about 0.1 eV, so beside a steep edge they take in its tail.", "The rest of the states lies in shells that aren't named, such as most elements' outer s, or in no orbital, as between the atoms. Most metals' empty p shells aren't projected on, so their neighbours' counts and shares take in part of that weight.", "The d shell of La is wide enough to take in part of the neighbours' states, so its weight in the filled states and at the Fermi level can be too high.", "The f shell of La is empty in the free atom, so its count is mixed in from other states, and its weight in the filled states and at the Fermi level depends much on the projection."], "structure": {"cell": {"a": 4.369, "c": 10.538}, "sites": [["La", "2a", 0, 0, 0], ["Pd", "2c", 0, 0.5, 0.25], ["Ag", "2d", 0, 0.5, 0.75], ["Ge", "4e", 0, 0, 0.3826]], "relaxed_in": "r²SCAN", "starting_structure": "a calculated one from the Alexandria database"}, "values": {"filled_shells": {"La 5d": {"electrons_per_atom": 2.1, "centre_eV": -2.39, "lower_mark_eV": -7.7, "upper_mark_eV": -0.4}, "La 4f": {"electrons_per_atom": 0.2, "centre_eV": -1.86, "lower_mark_eV": -5.6, "upper_mark_eV": -0.2}, "Pd 4d": {"electrons_per_atom": 9.3, "centre_eV": -3.08, "lower_mark_eV": -4.4, "upper_mark_eV": -1.3}, "Ag 4d": {"electrons_per_atom": 9.7, "centre_eV": -5.37, "lower_mark_eV": -6.0, "upper_mark_eV": -3.8}, "Ge 4s": {"electrons_per_atom": 1.4, "centre_eV": -8.88, "lower_mark_eV": -10.4, "upper_mark_eV": -3.1}, "Ge 4p": {"electrons_per_atom": 3.0, "centre_eV": -3.0, "lower_mark_eV": -6.3, "upper_mark_eV": -0.7}}, "states_at_the_fermi_level_per_eV_per_atom": 0.36, "mean_states_per_eV_per_atom_in_ranges_from_the_fermi_level": {"−1.5 to 0 eV": 0.62, "−0.3 to 0 eV": 0.38, "0 to 0.3 eV": 0.36, "0 to 1.5 eV": 0.3}, "shares_at_the_fermi_level_percent": {"Ge 4p": 36, "La 5d": 29, "Pd 4d": 14, "La 4f": 5, "Ge 4s": 5, "Ag 4d": 4, "the rest": 8}, "states_at_the_fermi_level_per_eV_per_atom_of_its_element": {"La 5d": 0.52, "La 4f": 0.089, "Pd 4d": 0.25, "Ag 4d": 0.075, "Ge 4s": 0.041, "Ge 4p": 0.33}}, "ground_state": {"method": "r²SCAN", "program": "our DFT code", "energy_above_hull_meV_per_atom": 19, "magnetic_order": "none"}, "notes_on_the_results": {"notes": ["Within 1.5 eV of the Fermi level the density of states, per eV and atom and averaged over about 0.1 eV, is highest (0.94) at −0.90 eV. It stays above half of that from −1.93 to −0.43 eV, which reaches beyond those 1.5 eV. Within 1.5 eV of the Fermi level it is lowest (0.20) at +1.05 eV."]}, "run_times": {"this_property": ["Our DFT code, r²SCAN single point with density of states (5 atoms, 9×9×9 k-mesh, 16×16×16 k-mesh for the density of states): 61 s on 4 vCPUs (AMD EPYC)."]}}